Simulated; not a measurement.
{"formula": "BiCu3O6", "space_group": "Cmmm", "property": "relaxed structure and formation energy", "method": {"name": "r²SCAN", "program": "dft", "known_error": "On oxides and halides in our tests, it missed measured formation enthalpies by 0.07 eV per atom and volumes by 1% on average. Its competing phases and elements may have used any of our builds. Put on one zero, their energies agreed within 0.13 meV per atom in nine of ten, but about one magnetic run in fifty ended in another state."}, "notes": ["A learned potential took the relaxation's first steps, and DFT finished it. No distortion of lower symmetry was looked for, except any that an order of spins or orbitals brings, so the crystal may be unstable against one.", "The values with spin–orbit coupling rest on a further run, with no atom moved and the spins started along c. All the others leave it out. In our tests on four compounds of Pb, formation energies lay 0.12 eV per atom below measured enthalpies on average without the coupling, and 0.03 below with it.", "The hull is built from a list of measured and predicted phases of these elements, in the same method. Most of those were relaxed by a learned potential and then loosely by DFT, which in a few left the potential's cell as it was.", "In our tests the cohesive energies of 22 transition metals missed by 0.4 eV per atom on average, and a compound carries its elements' errors in proportion.", "Without spin–orbit coupling, which lowers free atoms of Tl, Pb, Bi and Po, the cohesive energy is too high.", "The states at the Fermi level are averaged over about 0.1 eV.", "A label such as Cu1 counts that element's sites, in the structure's order.", "The formation energy is relative to rhombohedral Bi, fcc Cu and O₂ molecules.", "Our list of phases has no other structure of this formula, so none was compared.", "r²SCAN binds monovalent Cu in oxides too weakly against divalent Cu and the metal, by about 0.1 eV for each Cu atom in our test against measurement. So it makes Cu₂O unstable against CuO and Cu, though the real one is stable.", "Without a U, r²SCAN can turn an insulating oxide or halide with moments into a metal.", "r²SCAN can give a metal moments that are too large, or that the real one lacks, and can choose the wrong order."], "values": {"formation_energy_eV_per_atom": -0.718, "energy_above_hull_meV_per_atom": 95, "cohesive_energy_eV_per_atom": 3.82, "band_gap_eV": 0.0, "states_at_fermi_level_per_eV_per_atom": 0.24, "unenhanced_sommerfeld_coefficient_mJ_per_K2_per_mol_of_atoms": 0.57, "density_g_per_cm3": 7.36, "volume_Å3_per_atom": 11.19, "magnetic_order": "ferromagnetic", "kind_of_order_is_decided_in_this_method": true, "net_moment_μB_per_formula_unit": 4.0, "formation_energy_with_spin_orbit_eV_per_atom": -0.67, "band_gap_with_spin_orbit_eV": 0.0, "states_at_fermi_level_with_spin_orbit_per_eV_per_atom": 0.25, "dimensions_of_bonding": 3, "is_polar": false, "nearest_neighbours_Å": {"Cu–O": 1.82, "Bi–O": 2.29}, "neighbours": {"Bi": "8 O (4 at 2.29 and 4 at 2.45 Å) [distorted BiO₈ cube]", "Cu1": "4 O at 1.82 Å [CuO₄ square, angles 87 to 93°]", "Cu2": "6 O (2 at 1.92 and 4 at 2.09 Å) [CuO₆ octahedron, angles 75 to 105°]", "O1": "2 Cu at 1.92 Å (126° apart) and 2 Bi at 2.29 Å", "O2": "3 Cu (1 at 1.82 and 2 at 2.09 Å) and 1 Bi at 2.45 Å"}, "shortest_distances_of_other_pairs_Å": {"Bi–Bi": 3.31, "Cu–Cu": 3.31, "Bi–Cu": 3.43}, "lowest_mixture_of_other_formulas": [{"formula": "BiCu2O4", "space_group": "I4_1/a", "share_of_atoms": 0.7, "formation_energy_eV_per_atom": -0.937, "structure_is_from": "our own calculations"}, {"formula": "Cu3O4", "space_group": "P2_1/c", "share_of_atoms": 0.233, "formation_energy_eV_per_atom": -0.668, "structure_is_by_analogy": true}, {"formula": "O2", "space_group": "C2/m", "share_of_atoms": 0.067, "formation_energy_eV_per_atom": -0.028, "structure_is_from": "the Materials Project"}], "energy_above_that_mixture_meV_per_atom": 95}, "structure": {"cell": {"a": 6.851, "b": 9.856, "c": 3.314}, "sites": [["Bi", "2a", 0, 0, 0], ["Cu", "2b", 0.5, 0, 0], ["Cu", "4f", 0.25, 0.25, 0.5], ["O", "4j", 0, 0.161, 0.5], ["O", "8p", 0.193, 0.3728, 0]], "relaxed_in": "r²SCAN", "before_relaxation": {"source": "a calculated one from the Alexandria database", "space_group": "Cmmm", "cell": {"a": 6.85, "b": 9.936, "c": 3.399}, "sites": [["Bi", "2a", 0, 0, 0], ["Cu", "2b", 0.5, 0, 0], ["Cu", "4f", 0.25, 0.25, 0.5], ["O", "4j", 0, 0.1584, 0.5], ["O", "8p", 0.1958, 0.3722, 0]]}}, "notes_on_the_results": {"notes": ["Through its 8 O, Bi shares edges with 2 Bi and 10 Cu. Through its 4 O, Cu1 shares edges with 2 Bi, and corners with 8 Cu (Cu–O–Cu 122°). Through its 6 O, Cu2 shares edges with 4 Bi and 2 Cu, and corners with 6 Cu (Cu–O–Cu 122 to 126°).", "Its electrons could fill whole bands, but these overlap the next by at least 0.80 eV."]}, "run_times": {"relaxation_and_ground_state": ["The learned potential PET-MAD, first guess at the structure, which DFT may not use (10 atoms): 12 s on 4 vCPUs (AMD EPYC).", "r²SCAN single point, 12 runs: from 10 s (10 atoms, 150 k-points, light settings) to 44 s (20 atoms, 84 k-points, spin-polarised, light settings) on 4 vCPUs, summing to 4.6 min.", "r²SCAN relaxation (10 atoms, 336 k-points, spin-polarised, 6 steps): 34 s on 4 vCPUs (Intel Xeon 6975P-C).", "r²SCAN single point, 5 runs (spin-polarised): from 9 s (20 atoms, 75 k-points, light settings) to 66 s (40 atoms, 192 k-points) on 16 vCPUs (AMD EPYC), summing to 2.2 min.", "r²SCAN single point (10 atoms, 224 k-points, spin-polarised, light settings): 13 s on 4 vCPUs (AMD EPYC).", "r²SCAN relaxation, 2 runs (spin-polarised, 5 steps): 17 s (10 atoms, 324 k-points) and 75 s (40 atoms, 96 k-points) on 16 vCPUs (AMD EPYC).", "r²SCAN single point with band energies (10 atoms, 768 k-points, bands at 312 k-points, spin-polarised): 12 s on 16 vCPUs (AMD EPYC).", "r²SCAN single point with band energies (10 atoms, 768 k-points, bands at 8 k-points, spin-polarised): 41 s on 4 vCPUs (Intel Xeon Platinum 8375C).", "r²SCAN single point with density of states (10 atoms, 150 k-points, 1,200-point k-mesh for the density of states, spin-polarised): 12 s on 4 vCPUs (AMD EPYC 9R05).", "r²SCAN+SOC single point with density of states (10 atoms, 150 k-points, 1,200-point k-mesh for the density of states): 75 s on 16 vCPUs (AMD EPYC).", "Together these used 1.8 vCPU-hours."]}}